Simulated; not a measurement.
{"material": "amorphous C₉₅H₅ at 3.457 g/cm³", "nominal_atomic_percent": {"C": 95.0, "H": 5.0}, "how_its_cells_were_made": "Learned potentials (NEPs) cooled 6 melts of about 104 atoms (starting temperature 4000 K) at 35 to 560 K/ps, at the stated density. Of several coolings of each, the amorphous one of lowest energy was annealed by the learned potential PET-MAD. The amorphous ones were 6 from NEP89. VASP, in r²SCAN+rVV10 without spin, then relaxed each glass's atoms at 0 K. Springs hindered gas molecules from forming while it was hot. The density is an input. So fast a quench leaves far more dangling bonds than a real film has, and the composition may really crystallise or unmix.", "cell": "Number 4 of 6. One cell's values scatter about the glass's.", "atoms_in_the_cell": {"C": 97, "H": 4}, "structure": {"method": "A learned potential's quench, last relaxed in r²SCAN+rVV10 by our DFT code.", "cubic_cell_side_angstrom": 8.25, "positions_angstrom": {"C": [[7.88, 0.57, 5.82], [2.25, 3.25, 8.06], [2.11, 1.41, 4.73], [2.47, 7.34, 4.85], [2.86, 6.33, 3.91], [7.58, 1.3, 2.75], [4.34, 6.44, 7.82], [1.68, 5.91, 3.22], [5.88, 8.04, 3.74], [5.4, 3.66, 0.85], [0.1, 1.99, 5.95], [7.18, 2.56, 3.56], [1.57, 1.82, 6.14], [0.11, 8.06, 4.6], [4.88, 1.12, 3.67], [4.9, 0.54, 8.09], [1.21, 7.04, 2.31], [0.09, 6.63, 5.13], [5.7, 5.08, 0.9], [0.88, 3.19, 0.58], [0.71, 6.69, 6.49], [5.38, 0.57, 1.3], [7.86, 4.78, 2.0], [2.74, 4.59, 0.19], [7.47, 8.04, 8.12], [0.58, 5.61, 4.13], [7.13, 7.01, 1.1], [2.65, 5.42, 6.15], [7.92, 7.09, 2.41], [4.27, 1.82, 7.61], [6.71, 5.44, 4.07], [3.72, 6.93, 2.83], [4.68, 3.73, 3.49], [6.93, 6.34, 5.27], [7.51, 4.96, 7.69], [3.57, 3.26, 5.87], [7.73, 1.16, 0.36], [3.36, 5.28, 4.84], [2.01, 3.67, 3.78], [6.39, 0.49, 5.96], [0.31, 8.03, 7.01], [6.69, 2.98, 1.17], [2.12, 6.78, 6.18], [3.41, 3.84, 4.42], [5.66, 7.28, 1.54], [2.01, 1.0, 0.28], [1.97, 4.55, 2.54], [7.55, 2.33, 7.26], [1.5, 5.42, 0.36], [7.75, 3.43, 8.19], [3.07, 2.08, 0.28], [1.68, 0.64, 7.12], [7.08, 3.6, 2.43], [5.69, 2.4, 4.09], [3.62, 8.0, 5.49], [2.16, 3.16, 6.56], [1.35, 2.32, 3.76], [6.73, 1.47, 1.4], [5.44, 4.74, 5.96], [4.82, 7.05, 5.63], [4.28, 3.55, 1.96], [6.02, 7.6, 5.1], [6.44, 5.63, 6.59], [4.71, 5.67, 5.02], [5.34, 5.49, 3.69], [4.27, 1.05, 2.27], [4.22, 1.94, 5.98], [3.16, 0.01, 2.25], [5.21, 6.92, 2.97], [1.45, 4.46, 6.18], [7.09, 5.5, 0.8], [3.56, 2.27, 1.74], [3.57, 5.19, 7.36], [2.05, 6.67, 1.08], [3.71, 1.09, 4.88], [6.23, 2.59, 6.85], [2.7, 7.99, 0.8], [5.11, 3.1, 7.7], [0.64, 5.38, 7.28], [7.75, 5.74, 3.11], [7.41, 8.22, 3.35], [4.79, 6.2, 0.91], [6.08, 8.14, 7.34], [2.84, 7.96, 6.78], [3.23, 4.61, 1.67], [0.86, 1.41, 2.49], [5.48, 6.77, 6.98], [0.93, 4.43, 1.48], [4.43, 4.11, 6.79], [1.71, 0.14, 2.82], [0.08, 2.82, 4.59], [1.57, 0.1, 4.3], [0.89, 4.24, 4.76], [5.7, 1.94, 5.68], [0.84, 1.67, 0.98], [3.51, 6.04, 1.67], [3.7, 7.79, 7.97]], "H": [[6.2, 4.1, 2.71], [5.93, 3.98, 5.41], [2.66, 2.34, 2.31], [6.98, 4.47, 4.43]]}}, "density": {"method": "It's an input.", "g_per_cm3": 3.46}, "pressure": {"method": "The static pressure at that density, in r²SCAN+rVV10 by our DFT code.", "known_error": "It was within 1.5 GPa of VASP's in 19 films. It depends on the quench, and isn't a prediction of a deposited film's stress.", "caution": "Some of these results are doubtful; see the notes after them.", "gpa": 22.2, "notes_on_the_results": {"caution": ["At this density the quenched network is strongly compressed, so the values below aren't those of a film that is free of stress."]}}, "thermal_conductivity": {"method": "Calculated by the harmonic theory of Allen and Feldman, in r²SCAN+rVV10 without spin, by our plane-wave PAW DFT code. That relaxed the cell's atoms again at its volume, to 0.003 eV/Å, and found its force constants by perturbation theory, at 500 eV and the k-point (¼, ¼, ¼). They were interpolated to 4×4×4 wavevectors. The long-ranged forces of the Born charges are left out in this cell, where the filled and empty levels at that k-point, which may be a defect's, lie within 0.5 eV, and the levels there are smeared by 0.05 eV. A mode's diffusivity sums its couplings to the others by the heat flux, and we gave that sum's delta function a Gaussian's standard deviation of 3.4 meV, which is four spacings of the lower half of the modes. The modes have Bose–Einstein statistics, and the structure is frozen at every temperature. Anharmonicity, the long free paths of sound waves, any electrons' heat and a film's interfaces are left out.", "known_error": "It failed its check, and can read far too low. For 17 films of silicon nitride, silicon and carbon at room temperature, it gave a median 0.7 of the measured value, and 0.4 to 1.0 for eight in ten. It told them apart no better than one constant does. Hydrogenated silicon came out at a third of the measured value, and a bulk diamond-like carbon at under a tenth. Three carbon films read 0.8 to 1.5 at room temperature, and 0.4 to 0.9 at 100 K.", "cautions": ["Some of these results are doubtful; see the notes after them."], "at_300_k_w_per_m_k": 2.84, "along_x_y_and_z_at_300_k_w_per_m_k": [3.03, 2.69, 2.81], "by_temperature_w_per_m_k": {"100 K": 0.492, "150 K": 1.07, "200 K": 1.7, "250 K": 2.31, "300 K": 2.84, "400 K": 3.68, "500 K": 4.26, "600 K": 4.65}, "notes_on_the_results": {"cautions": ["In this cell, halving or doubling the Gaussian changes the value at 300 K by 26%.", "In this cell, halving or doubling the Gaussian changes the value at 100 K by 65%."]}}, "run_times": ["r²SCAN+rVV10 relaxation, perturbation theory and Allen–Feldman sums in our DFT code (101 atoms): 239 s on 16 vCPUs (AMD EPYC)."]}